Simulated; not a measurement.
{"formula": "MgGa2V3O8", "space_group": "C2/m", "property": "surface energy and band edges", "of": {"face": "(1 0 0)", "terminations": ["V2O4, with Ga at 1.05 Å beneath it as cut", "Ga, with MgVO4 at 1.02 Å beneath it as cut"]}, "method": {"name": "r²SCAN on a slab, with HSE06 for the band edges that are marked so", "program": "dft", "known_error": "Magnets with a gap are untested, and on ten faces of other crystals ionisation energies were on average 0.8 eV too low in r²SCAN and 0.4 eV off in HSE06, and up to 1.7 and 1.1 too low."}, "notes": ["The slab was started in the crystal's magnetic order, and no other was tried at the face.", "The moments are sizes, for each element's outermost atoms, however deep those lie. Each is within a sphere whose radius is about 0.4 of its atom's shortest bond, so a change in that bond at the face changes the value by that alone.", "The cut breaks 8.6 V–O (2.01 to 2.06 Å), 5.7 Ga–O (1.84 to 1.90 Å) and 2.9 Mg–O (2.04 Å) bonds per nm², for the two new faces together.", "The slab's two sides differ, so its energy and stress are their means, and any pair of numbers is in the order of the terminations.", "The slab's atoms weren't shaken in DFT, so any distortion that orders the orbitals at the face may have been missed. In our tests with a U on six faces whose ions have a choice of orbitals, shaking lowered two surface energies, by 12 and 23%.", "The slab is bare and stoichiometric. A learned potential (PET-OMat) chose its cut and starting positions, from which r²SCAN relaxed it, with its middle held. A reconstruction may have been missed.", "The remaining notes are on the crystal's structure and ground state.", "r²SCAN can choose the wrong magnetic order, or give one to a crystal that really has none."], "caution": "Some of these results are doubtful; see the notes after them.", "values": {"mean_surface_energy_J_per_m2": 1.26, "ionisation_energy_eV": [4.25, 4.27], "electron_affinity_eV": [3.83, 3.85], "ionisation_energy_hse06_eV": [5.12, 4.9], "electron_affinity_hse06_eV": [3.48, 3.26], "mean_tensile_surface_stress_averaged_over_directions_N_per_m": 1.1, "outer_atoms_move_out_from_slab_middle_A": [{"V": {"least": -0.15, "greatest": -0.05}, "O": {"least": -0.16, "greatest": 0.02}}, {"Ga": 0.2}], "moment_within_spheres_of_topmost_atoms_μB": [{"V": 1.41}, {"V": 1.45}], "their_moment_within_spheres_in_the_crystal_μB": [{"V": 1.65}, {"V": 1.75}]}, "structure": {"cell": {"a": 10.129, "b": 5.835, "c": 5.925, "beta": 124.38}, "sites": [["Mg", "2a", 0, 0, 0], ["Ga", "4i", 0.3768, 0, 0.13], ["V", "2c", 0, 0, 0.5], ["V", "4f", 0.25, 0.25, 0.5], ["O", "4i", 0.245, 0, 0.2555], ["O", "4i", 0.2463, 0, 0.7412], ["O", "8j", 0.004, 0.2408, 0.2545]], "relaxed_in": "r²SCAN", "starting_structure": "a guess, made by putting other elements into another crystal's structure, and relaxing or resizing it with learned potentials", "slab": {"atoms": 84, "thickness_A": 24.8, "surface_cell": {"a": 5.97, "b": 5.85, "gamma": 90.0}}}, "ground_state": {"method": "r²SCAN", "program": "dft", "energy_above_hull_meV_per_atom": 0, "magnetic_order": "antiferromagnetic"}, "notes_on_the_results": {"notes": ["In r²SCAN+U (U = 1 eV on V) the crystal is a metal. Here it's relaxed and cut without the U, which our slabs keep only for closed shells, or for magnets with a clear gap. The slab's d or f electrons may still have settled in other orbitals than the crystal's, which isn't checked directly.", "Another cut of this face gives 1.3 J/m², as the mean of its two sides.", "The remaining notes are on the crystal's structure and ground state.", "The crystal's structure is within 0.1 Å of space group R-3m.", "In its magnetic order, a distortion strains the crystal by up to 0.6% and shifts atoms by up to 0.05 Å, which is averaged out in the structure that is given.", "Without a U, the gap in r²SCAN of a compound with moments on an open d shell can be several times too narrow."]}, "run_times": {"this_property": ["The learned potential PET-OMat, first guess at the structure, which DFT may not use (28 atoms): 10 s on 4 vCPUs (AMD EPYC).", "The learned potential PET-OMat, screening and relaxations of candidate slabs, 4 runs: from 1.9 min (at most 96 atoms, 1 face) to 11 min (at most 200 atoms, 7 faces) on 16 vCPUs (AMD EPYC), summing to 25 min.", "r²SCAN single point, 28 runs (spin-polarised): from 22 s (28 atoms, 5×5×5 k-mesh) to 27 min (84 atoms, 100 k-points, cell with vacuum) on 16 vCPUs, summing to 3.1 h.", "r²SCAN single point, 4 runs (140 atoms, 60 k-points, spin-polarised, cell with vacuum): 14 to 31 min each on 32 vCPUs, summing to 99 min.", "r²SCAN relaxation in a fixed cell, 12 runs (spin-polarised, cell with vacuum): from 2.4 min (84 atoms, 12 k-points, 7 steps) to 11 min (84 atoms, 28 k-points, 6 steps) on 16 vCPUs, summing to 63 min.", "r²SCAN relaxation in a fixed cell, 2 runs (140 atoms, 28 k-points, spin-polarised, cell with vacuum): 24 min (7 steps) and 29 min (6 steps) on 32 vCPUs (Intel Xeon).", "r²SCAN single point with band energies, 6 runs (spin-polarised): from 10 s (28 atoms, 24 k-points, bands at 1 k-point) to 16 min (140 atoms, 15 k-points, bands at 22 k-points, cell with vacuum) on 16 vCPUs, summing to 36 min.", "r²SCAN single point with band energies (140 atoms, 60 k-points, bands at 22 k-points, spin-polarised, cell with vacuum): 39 min on 32 vCPUs (Intel Xeon).", "HSE06 single point with band energies (28 atoms, 24 k-points, bands at 2 k-points, spin-polarised): 3.0 min on 16 vCPUs (Intel Xeon).", "HSE06 single point, 4 runs (spin-polarised, cell with vacuum): from 5.0 min (56 atoms, 9 k-points) to 12 min (84 atoms, 6 k-points) on 16 vCPUs, summing to 36 min.", "HSE06 single point, 2 runs (84 atoms, 8 k-points, spin-polarised, cell with vacuum): 18 to 19 min each on 32 vCPUs.", "Together these used 215 vCPU-hours.", "These runs were for 6 cuts of its faces together."]}}